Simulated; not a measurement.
{"material": "amorphous SiO₂/largely crystalline HfO₂ with an oxide layer of 50% Ga and 50% Nb", "family": "dipole layers between amorphous silica and largely crystalline hafnia", "design": {"dopant": "Ga", "codopant": "Nb", "share": 50}, "added_cations_1e14_per_cm2": {"Ga": 3.63, "Nb": 3.63}, "method": "Learned potentials made this structure. NEP89 quenched the two films, and PET-MAD relaxed them, and then, with every mass set to 25 u, melted the middle of the stack at 5000 K, held it at 3200 K for 4.5 ps, cooled it to 1400 K in 9 ps and then to 100 K, and relaxed it. r²SCAN at 500 eV (PAW, Γ point, dipole correction) then relaxed it for up to 12 steps, towards 0.12 eV/Å. Atoms tagged 0 stayed where the potentials put them, and those tagged 2 moved as one body. The undoped stacks' and crystalline oxides' values were calculated beforehand in the DFT code, with the same PAW files. A threshold shift is the vacuum step of a blank, which is the same stack with a layer of HfO₂, less this stack's.", "check_against_measurements": "This method missed its check: for six elements, differences between mean shifts were 0.32 V off, where 0.25 was allowed and predicting no change gives 0.44. That supports a large change's direction, and not its size. The other quantities are unchecked. No measured shift was compared for Ga. No measured shift was compared for Nb.", "limits": "There is no silicon channel, gate metal or fixed charge, and the layer was put at the interface by hand. The potentials have no explicit long-range electrostatics. PET-MAD's energies favour large dipoles more than r²SCAN's do, so it probably exaggerates differences between layers. The slab's free faces can set its gap. The melt's height is fixed by an assumed volume for each oxide, which the added thickness mostly repeats.", "note": "This is one small glass. Its step scatters from glass to glass by 0.6 to 1.2 V, depending on the layer, so only the mean of many is a prediction. A state's shares are as the DFT code divides it among the atoms, and another division would give other shares.", "zero_of_the_shifts": "The blank only adds HfO₂ to HfO₂, which should shift nothing, yet its vacuum step lies 0.26 ± 0.05 V from that of the stack with no layer, for an unknown cause. So the zero of these shifts is unsure by about that much, and those from the blank were mostly more negative than the measured ones. This layer's mean shift is negative from the blank and positive from the stack with no layer, so the calculation doesn't show which way it moves a threshold.", "threshold_shift_of_all_cells_V": {"mean": -0.053, "standard_error": 0.07, "cells": 127, "mean_from_the_stack_with_no_layer": 0.209}, "r2SCAN": {"vacuum_step_hafnia_less_silica_eV": -1.824, "slab_gap_eV": 2.529, "highest_filled_state_shares": {"Si": 0.04, "O": 0.95, "Hf": 0.01, "Ga": 0.0, "Nb": 0.0}, "lowest_empty_state_shares": {"Si": 0.0, "O": 0.33, "Hf": 0.04, "Ga": 0.02, "Nb": 0.6}, "threshold_shift_V": -0.017, "largest_force_left_eV_per_angstrom": 0.114, "dopants": {"Ga": {"effective_coordination_number": 4.25, "oxygen_bond_angstrom": 1.88, "share_of_its_oxygens_on_Si": 0.22, "share_of_its_oxygens_on_Hf": 0.67}, "Nb": {"effective_coordination_number": 4.39, "oxygen_bond_angstrom": 1.897, "share_of_its_oxygens_on_Si": 0.24, "share_of_its_oxygens_on_Hf": 0.59}}, "Si_O_Si_bridges": 41, "oxygens_on_one_Si": 14, "O_O_bonds": 0}, "structure_from_the_learned_potentials": {"cell_angstrom": [10.5, 10.5, 29.0], "elements": "Si O O O O Si Si O O O Si O Si O O Si Si O Si Si O O O O O O O Si O O Si O O O O O O O Si O Si Si O O Si O Si O O O O Si O O O O Si O O O Si O O Si O O Si O O Si Si Si O O O O Hf O O Hf Hf O O O O O Hf O O O O O Hf O O O Hf O O O O O O Hf O O Hf Hf Hf O O O O O Hf O O Hf Hf Hf O O Hf O O Hf O O O O Hf Hf O O Hf O Hf O Hf Hf O Hf Hf O O O O O O O Ga O Nb O O Nb O O O Ga O Nb O Ga O O Ga Nb", "tags": "111110100100100011010101010011010011110010011010100100100001111001011011112111211211121112121122212211112122121221111112222221212122112222122222111111111111111111111111", "positions_angstrom": [[6.714, 1.713, 14.812], [7.014, 6.002, 13.137], [0.918, 7.8, 11.178], [6.929, 9.029, 13.303], [5.736, 0.492, 15.3], [1.683, 9.349, 5.789], [9.165, 6.805, 9.554], [3.358, 4.165, 8.385], [4.925, 0.256, 5.547], [8.299, 7.854, 10.366], [9.61, 0.079, 5.974], [5.833, 0.377, 8.014], [3.57, 2.35, 11.458], [0.012, 7.313, 8.666], [5.95, 8.423, 5.217], [5.747, 9.278, 8.284], [8.397, 1.529, 9.758], [2.63, 3.494, 12.197], [7.364, 8.308, 6.062], [6.351, 1.88, 11.743], [2.105, 6.207, 7.633], [8.97, 3.431, 17.775], [8.967, 1.576, 5.796], [8.971, 10.319, 12.252], [4.511, 8.769, 7.338], [5.53, 8.747, 9.76], [7.072, 8.589, 7.645], [4.584, 9.181, 5.744], [9.908, 1.63, 10.517], [1.065, 10.394, 11.765], [1.116, 0.447, 8.094], [5.085, 2.877, 11.596], [8.209, 4.13, 6.486], [3.106, 8.949, 5.066], [9.646, 6.882, 13.565], [1.593, 5.809, 12.753], [8.0, 10.494, 9.736], [5.304, 7.466, 11.715], [8.014, 2.541, 6.718], [8.266, 6.064, 8.386], [8.206, 6.404, 14.176], [0.682, 6.831, 7.261], [0.907, 7.991, 6.183], [0.226, 1.6, 13.255], [5.451, 6.524, 13.029], [1.533, 2.036, 8.079], [10.165, 0.786, 11.887], [8.243, 2.182, 8.29], [1.705, 5.279, 10.196], [2.145, 10.183, 7.101], [6.48, 2.259, 6.31], [1.611, 9.214, 10.741], [10.131, 0.107, 7.531], [10.202, 5.732, 6.605], [5.069, 7.242, 14.407], [7.892, 6.78, 5.892], [8.597, 5.654, 6.836], [3.987, 2.076, 7.119], [8.492, 9.428, 5.654], [9.837, 5.831, 10.75], [2.916, 4.78, 13.131], [3.827, 6.555, 9.58], [7.487, 2.448, 10.744], [5.31, 1.259, 6.751], [0.48, 10.253, 5.095], [3.302, 2.088, 9.865], [3.064, 2.584, 8.317], [1.246, 9.994, 9.397], [10.16, 8.718, 17.708], [2.675, 5.5, 8.952], [4.365, 7.813, 10.446], [0.841, 6.158, 11.255], [2.6, 9.412, 17.644], [0.12, 3.441, 15.95], [1.819, 9.256, 22.12], [2.728, 0.574, 15.136], [3.922, 0.274, 16.596], [1.955, 8.958, 13.494], [8.818, 9.256, 22.119], [7.405, 9.394, 11.346], [1.749, 9.616, 19.468], [3.569, 8.93, 23.933], [10.347, 5.368, 20.126], [8.243, 1.485, 15.38], [5.396, 7.729, 18.992], [1.815, 1.283, 21.919], [9.681, 7.196, 19.077], [3.198, 6.357, 17.841], [4.602, 8.849, 16.323], [5.318, 4.004, 22.119], [6.936, 5.12, 20.253], [8.819, 4.008, 22.122], [5.635, 1.604, 19.867], [1.744, 7.292, 15.602], [3.568, 1.237, 23.873], [0.067, 6.489, 23.883], [3.57, 10.368, 22.402], [7.48, 9.465, 16.853], [7.068, 6.488, 23.878], [1.819, 4.007, 22.117], [0.022, 10.316, 20.31], [8.151, 8.262, 19.445], [3.822, 2.413, 16.886], [0.201, 2.237, 17.772], [0.071, 3.678, 23.932], [4.042, 2.755, 19.864], [5.318, 7.783, 23.509], [0.067, 10.37, 22.403], [5.245, 5.843, 19.363], [7.067, 3.678, 23.934], [8.461, 5.743, 18.205], [0.067, 8.931, 23.932], [8.816, 1.284, 21.922], [6.913, 2.045, 13.271], [1.865, 5.686, 19.145], [3.522, 5.341, 20.256], [5.993, 3.12, 15.389], [8.649, 4.136, 19.685], [6.604, 9.217, 18.71], [8.818, 7.784, 23.509], [8.819, 6.535, 21.925], [3.57, 6.487, 23.881], [5.318, 2.532, 23.508], [5.316, 1.283, 21.922], [0.068, 1.237, 23.875], [2.202, 2.249, 20.067], [7.066, 8.929, 23.933], [7.102, 0.025, 20.255], [5.316, 6.531, 21.925], [1.67, 1.072, 18.567], [8.818, 2.532, 23.508], [1.817, 7.785, 23.512], [7.402, 2.509, 19.791], [9.178, 0.769, 18.163], [0.069, 5.122, 22.41], [5.319, 9.254, 22.116], [3.569, 5.121, 22.407], [7.069, 1.236, 23.879], [6.29, 8.746, 15.054], [7.069, 5.12, 22.407], [1.817, 6.535, 21.928], [1.818, 2.532, 23.504], [7.07, 10.37, 22.405], [3.568, 3.678, 23.932], [1.608, 3.693, 18.663], [8.613, 5.05, 15.064], [7.721, 7.365, 15.371], [0.341, 5.986, 17.461], [3.181, 8.862, 10.791], [3.371, 1.022, 12.31], [2.2, 0.332, 13.436], [6.008, 0.356, 11.474], [9.346, 9.965, 16.692], [5.362, 0.412, 18.29], [3.304, 0.086, 20.311], [0.688, 7.92, 14.255], [5.272, 4.799, 17.595], [10.159, 2.544, 19.87], [1.19, 7.639, 19.526], [8.941, 1.029, 20.016], [0.16, 0.892, 16.194], [4.486, 3.888, 16.151], [10.057, 9.179, 15.034], [9.953, 1.996, 14.85], [4.332, 5.402, 12.689], [3.197, 4.457, 14.75], [3.102, 7.825, 16.774], [9.506, 4.932, 16.699]]}, "structure_after_r2SCAN": {"cell_angstrom": [10.5, 10.5, 29.0], "elements": "Si O O O O Si Si O O O Si O Si O O Si Si O Si Si O O O O O O O Si O O Si O O O O O O O Si O Si Si O O Si O Si O O O O Si O O O O Si O O O Si O O Si O O Si O O Si Si Si O O O O Hf O O Hf Hf O O O O O Hf O O O O O Hf O O O Hf O O O O O O Hf O O Hf Hf Hf O O O O O Hf O O Hf Hf Hf O O Hf O O Hf O O O O Hf Hf O O Hf O Hf O Hf Hf O Hf Hf O O O O O O O Ga O Nb O O Nb O O O Ga O Nb O Ga O O Ga Nb", "tags": "111110100100100011010101010011010011110010011010100100100001111001011011112111211211121112121122212211112122121221111112222221212122112222122222111111111111111111111111", "positions_angstrom": [[6.445, 1.407, 14.798], [6.84, 5.891, 12.969], [0.851, 7.722, 11.116], [6.902, 8.844, 13.338], [5.441, 0.173, 15.199], [1.683, 9.349, 5.789], [9.161, 6.786, 9.54], [3.358, 4.165, 8.385], [4.925, 0.256, 5.547], [8.292, 7.808, 10.386], [9.61, 0.079, 5.974], [5.833, 0.377, 8.014], [3.5, 2.217, 11.427], [0.012, 7.313, 8.666], [5.95, 8.423, 5.217], [5.747, 9.278, 8.284], [8.324, 1.456, 9.732], [2.504, 3.34, 12.104], [7.364, 8.308, 6.062], [6.262, 1.771, 11.753], [2.105, 6.207, 7.633], [8.419, 3.248, 17.671], [8.967, 1.576, 5.796], [8.869, 10.233, 12.243], [4.511, 8.769, 7.338], [5.489, 8.721, 9.753], [7.072, 8.589, 7.645], [4.584, 9.181, 5.744], [9.832, 1.51, 10.468], [0.939, 10.304, 11.837], [1.116, 0.447, 8.094], [4.999, 2.773, 11.617], [8.209, 4.13, 6.486], [3.106, 8.949, 5.066], [9.519, 6.618, 13.565], [1.462, 5.669, 12.715], [7.883, 10.426, 9.72], [5.141, 7.454, 11.728], [8.014, 2.541, 6.718], [8.266, 6.064, 8.386], [8.035, 6.13, 14.05], [0.682, 6.831, 7.261], [0.907, 7.991, 6.183], [-0.15, 1.729, 13.163], [5.277, 6.395, 12.942], [1.533, 2.036, 8.079], [10.028, 0.756, 11.894], [8.243, 2.182, 8.29], [1.691, 5.241, 10.174], [2.145, 10.183, 7.101], [6.48, 2.259, 6.31], [1.501, 9.165, 10.726], [10.131, 0.107, 7.531], [10.202, 5.732, 6.605], [4.907, 7.048, 14.36], [7.892, 6.78, 5.892], [8.597, 5.654, 6.836], [3.987, 2.076, 7.119], [8.492, 9.428, 5.654], [9.79, 5.75, 10.696], [2.772, 4.621, 13.043], [3.797, 6.562, 9.566], [7.413, 2.334, 10.769], [5.31, 1.259, 6.751], [0.48, 10.253, 5.095], [3.312, 1.998, 9.827], [3.064, 2.584, 8.317], [1.191, 10.02, 9.422], [9.866, 8.669, 17.778], [2.675, 5.5, 8.952], [4.286, 7.833, 10.423], [0.781, 6.08, 11.213], [2.286, 9.175, 17.56], [-0.363, 3.299, 15.942], [1.183, 8.889, 22.047], [2.474, 0.208, 15.026], [3.626, -0.021, 16.531], [1.859, 8.597, 13.418], [8.181, 8.889, 22.046], [7.336, 9.303, 11.346], [1.119, 9.336, 19.258], [2.933, 8.563, 23.86], [9.75, 5.113, 20.023], [7.964, 1.095, 15.34], [4.933, 7.469, 19.065], [1.178, 0.916, 21.846], [9.177, 6.966, 18.906], [2.789, 6.149, 18.018], [4.511, 8.538, 16.511], [4.682, 3.637, 22.046], [6.312, 4.781, 20.166], [8.183, 3.641, 22.049], [5.112, 1.32, 19.821], [1.66, 7.001, 15.608], [2.931, 0.87, 23.8], [-0.569, 6.122, 23.811], [2.933, 10.002, 22.329], [7.214, 9.2, 16.761], [6.432, 6.121, 23.805], [1.183, 3.641, 22.044], [-0.576, 10.035, 20.243], [7.674, 8.049, 19.269], [3.405, 2.096, 16.776], [-0.321, 2.103, 17.713], [-0.566, 3.311, 23.859], [3.463, 2.386, 19.794], [4.682, 7.416, 23.436], [-0.569, 10.004, 22.33], [4.619, 5.594, 19.351], [6.43, 3.311, 23.861], [7.884, 5.538, 18.091], [-0.569, 8.564, 23.859], [8.18, 0.917, 21.849], [6.737, 1.901, 13.31], [1.308, 5.408, 19.166], [2.923, 4.958, 20.238], [5.748, 2.768, 15.48], [8.056, 3.899, 19.578], [6.088, 8.938, 18.542], [8.181, 7.417, 23.437], [8.183, 6.168, 21.852], [2.933, 6.121, 23.808], [4.681, 2.165, 23.435], [4.679, 0.916, 21.85], [-0.569, 0.871, 23.802], [1.621, 1.9, 20.026], [6.43, 8.562, 23.86], [6.471, -0.322, 20.179], [4.68, 6.164, 21.852], [1.057, 0.811, 18.486], [8.182, 2.166, 23.435], [1.181, 7.418, 23.44], [6.887, 2.191, 19.716], [8.703, 0.576, 18.055], [-0.568, 4.756, 22.337], [4.683, 8.887, 22.044], [2.933, 4.754, 22.335], [6.432, 0.87, 23.807], [6.153, 8.48, 15.028], [6.432, 4.753, 22.334], [1.18, 6.168, 21.855], [1.182, 2.166, 23.432], [6.433, 10.004, 22.333], [2.932, 3.312, 23.86], [1.066, 3.433, 18.64], [8.267, 4.662, 14.788], [7.577, 7.001, 15.348], [-0.215, 5.796, 17.322], [3.088, 8.862, 10.774], [3.324, 0.879, 12.274], [2.256, -0.077, 13.3], [5.919, 0.243, 11.494], [9.052, 9.82, 16.59], [4.93, 0.207, 18.192], [2.633, -0.245, 20.231], [0.582, 7.628, 14.28], [4.775, 4.53, 17.547], [9.584, 2.314, 19.816], [0.655, 7.347, 19.48], [8.409, 0.772, 19.928], [-0.177, 0.751, 16.113], [4.176, 3.556, 16.09], [9.968, 8.871, 15.087], [9.6, 1.873, 14.771], [4.16, 5.289, 12.577], [3.026, 4.236, 14.64], [2.92, 7.556, 16.87], [8.908, 4.773, 16.572]]}, "run_times": ["melt and quench of 2 cells with the learned potential PET-MAD, 64 runs (168 atoms): 3,096 to 5,842 s each on 4 vCPUs (AMD EPYC, Intel Xeon).", "r²SCAN relaxation, 127 runs (168 atoms): 116 to 860 s each on 16 vCPUs (AMD EPYC, Intel Xeon).", "HSE06 single point, 4 runs (168 atoms): 423 to 811 s each on 16 vCPUs (AMD EPYC, Intel Xeon)."]}